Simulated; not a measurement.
{"formula": "CrAs", "space_group": "P6_3/mmc", "property": "orbital make-up of the electronic states", "method": {"name": "r²SCAN, with Löwdin's projections of the states", "program": "our DFT code", "known_error": "In our tests on 61 crystals, our DFT code and VASP agreed within 0.05 eV on a centre and 1 point on a share nine times in ten, but another choice of orbitals often changes a share by 10 to 60% of itself, and typically moves a centre by 0.1 eV, or by 0.3 for an early metal's d and 0.7 for a metal's p."}, "notes": ["Our DFT code projects the states on free atoms' orbitals, made orthogonal by Löwdin's method, and our own script averages over energy, so counts and shares are approximate.", "A shell's centre is the mean energy of the middle 80% of its filled states, over all its element's atoms, and its marks are the means around their 10% and 90% points. Its count includes its share of the bonds, so a formally empty shell has one too.", "Energies are from the Fermi level, and states are counted down to −17 eV. A shell may have gaps between its marks, so its centre is a mean and needn't be a level. Weight in a distant band can pull a mark far out, and the centre too.", "Densities of states are of both spins, and are converged to about 5%, except beside narrow peaks and in dips. Those at the Fermi level are averaged over about 0.1 eV, so beside a steep edge they take in its tail.", "The rest of the states lies in shells that aren't named, such as most elements' outer s, or in no orbital, as between the atoms. Most metals' empty p shells aren't projected on, so their neighbours' counts and shares take in part of that weight.", "The remaining notes are on the crystal's structure and ground state.", "r²SCAN can give a metal moments that are too large, or that the real one lacks, and can choose the wrong order.", "r²SCAN's large moments on Cr made several metals' volumes over 5% too large in our tests."], "values": {"filled_shells": {"Cr 3d": {"electrons_per_atom": 4.9, "centre_eV": -2.88, "lower_mark_eV": -5.4, "upper_mark_eV": -1.5}, "As 4s": {"electrons_per_atom": 1.6, "centre_eV": -11.76, "lower_mark_eV": -12.8, "upper_mark_eV": -9.3}, "As 4p": {"electrons_per_atom": 3.8, "centre_eV": -3.83, "lower_mark_eV": -5.9, "upper_mark_eV": -1.7}}, "states_at_the_fermi_level_per_eV_per_atom": 0.32, "mean_states_per_eV_per_atom_in_ranges_from_the_fermi_level": {"−1.5 to 0 eV": 0.25, "−0.3 to 0 eV": 0.14, "0 to 0.3 eV": 0.83, "0 to 1.5 eV": 0.72}, "shares_at_the_fermi_level_percent": {"Cr 3d": 74, "As 4p": 20, "As 4s": 2, "the rest": 3}, "states_at_the_fermi_level_per_eV_per_atom_of_its_element": {"Cr 3d": 0.48, "As 4s": 0.015, "As 4p": 0.13}}, "structure": {"cell": {"a": 3.757, "c": 5.467}, "sites": [["Cr", "2a", 0, 0, 0], ["As", "2c", "1/3", "2/3", 0.25]], "relaxed_in": "r²SCAN", "starting_structure": "a calculated one from the Materials Project"}, "ground_state": {"method": "r²SCAN", "program": "our DFT code", "energy_above_hull_meV_per_atom": 0, "magnetic_order": "antiferromagnetic"}, "notes_on_the_results": {"notes": ["Within 1.5 eV of the Fermi level the density of states, per eV and atom and averaged over about 0.1 eV, is highest (1.18) at +0.35 eV. It stays above half of that from +0.03 to +0.83 eV. Within 1.5 eV of the Fermi level it is lowest (0.12) at −0.20 eV."]}, "run_times": {"this_property": ["Our DFT code, r²SCAN single point with density of states (4 atoms, 847 k-points, 4,800-point k-mesh for the density of states, spin-polarised): 25 s on 16 vCPUs (AMD EPYC)."]}}